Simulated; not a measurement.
{"formula": "AlCrF5", "space_group": "Immm", "property": "phonon spectrum", "method": {"name": "harmonic phonons by finite displacements in r²SCAN+U", "program": "Our DFT code for the forces and phonopy 4.13 for the dynamical matrices, with our own scripts for the force constants, their interpolation and the sums", "known_error": "In our tests of r²SCAN, 11 of 136 crystals with a measured structure had an imaginary mode, and in 7 crystals whose lowest mode was at 20i to 73i cm⁻¹, VASP's lay within 9 cm⁻¹ of it. Those tests had phonopy's usual interpolation, and not this one, which hasn't been tested against measurement. It's least sure for the softest sound waves, which it can make too stiff or too soft, above all in layers, chains or molecules."}, "notes": ["The force constants are from frozen waves at 5 distinct wavevectors, on a superlattice that is at least 7 Å across.", "The LO–TO splitting is from Born charges and ε∞ found by perturbation theory in our DFT code with PBEsol+U, on the crystal as relaxed in PBEsol+U, with a U of 2.8 eV on Cr, so the longitudinal modes and the highest frequency are less sure than the rest.", "The optical frequencies at Γ are without the shift of the longitudinal modes.", "The zone's boundary is listed only where a wave doubles the cell.", "A negative frequency is an imaginary one.", "Wavevectors q are in the reciprocal axes of the conventional cell.", "The remaining notes are on the crystal's structure and ground state.", "In our tests on five chlorides and bromides, the gap in r²SCAN with a U was up to 1.5 eV too narrow. We have tested no fluoride, whose gap may be several eV too narrow.", "r²SCAN+U can choose the wrong magnetic order, or give one to a crystal that really has none."], "caution": "Some of these results are doubtful; see the notes after them.", "structure": {"cell": {"a": 3.611, "b": 6.213, "c": 7.468}, "sites": [["Al", "2a", 0, 0, 0], ["Cr", "2c", 0.5, 0.5, 0], ["F", "2b", 0, 0.5, 0.5], ["F", "4g", 0, 0.291, 0], ["F", "4i", 0, 0, 0.2393]], "relaxed_in": "r²SCAN+U (U = 1 eV on Cr)", "starting_structure": "a calculated one from the Materials Project"}, "values": {"has_imaginary_modes": true, "most_imaginary_frequency_cm-1": -141, "most_imaginary_at": "q = (0, 1/2, 1/2)", "highest_frequency_cm-1": 791, "optical_frequencies_at_gamma_cm-1": [-25, 86, 166, 186, 206, 207, 234, 259, 289, 311, 346, 384, 465, 475, 562, 628, 637, 651], "highest_longitudinal_frequency_at_gamma_cm-1": 791, "frequencies_at_zone_boundary_cm-1": {"q = (0, 1/2, 1/2)": [-141, 99, 132, 133, 159, 192, 193, 205, 223, 231, 256, 312, 318, 323, 390, 419, 442, 610, 645, 651, 740], "q = (1/2, 1/2, 0)": [-36, 107, 108, 122, 158, 170, 205, 242, 246, 291, 292, 330, 352, 383, 385, 474, 539, 576, 606, 634, 672], "q = (1/2, 0, 1/2)": [47, 72, 121, 122, 163, 178, 232, 257, 263, 295, 329, 332, 333, 357, 405, 462, 523, 531, 578, 674, 683], "q = (0, 0, 1)": [84, 96, 109, 112, 123, 141, 142, 202, 210, 227, 259, 266, 275, 352, 403, 517, 531, 567, 639, 644, 652]}, "dispersion_cm-1": {"(ζ, 0, 0)": {"ζ = 0": [-25, 0, 0, 0, 86, 166, 198, 206, 207, 234, 259, 289, 311, 384, 454, 465, 475, 562, 628, 637, 729], "ζ = 1/6*": [-68, 26, 42, 92, 118, 160, 194, 221, 241, 265, 291, 292, 308, 374, 454, 467, 473, 555, 615, 637, 725], "ζ = 1/4*": [-41, 45, 63, 86, 130, 161, 193, 235, 270, 281, 301, 305, 322, 364, 456, 471, 474, 548, 605, 638, 718], "ζ = 1/2*": [30, 63, 86, 129, 141, 168, 205, 251, 275, 291, 326, 330, 333, 358, 461, 473, 530, 534, 589, 640, 677], "ζ = 3/4*": [22, 79, 114, 133, 174, 175, 175, 211, 232, 272, 279, 299, 300, 380, 440, 497, 505, 552, 580, 640, 694], "ζ = 1": [84, 96, 109, 112, 123, 141, 142, 202, 210, 227, 259, 266, 275, 352, 403, 517, 531, 567, 639, 644, 652]}, "(0, ζ, 0)": {"ζ = 0": [-25, 0, 0, 0, 86, 186, 198, 206, 234, 254, 259, 289, 311, 346, 387, 465, 475, 628, 637, 651, 687], "ζ = 1/4*": [-97, 25, 53, 84, 104, 187, 199, 205, 232, 244, 281, 287, 307, 337, 386, 453, 485, 626, 639, 651, 692], "ζ = 1/2*": [-133, 60, 101, 120, 137, 186, 189, 203, 222, 226, 278, 298, 312, 319, 395, 435, 504, 627, 643, 651, 681], "ζ = 3/4*": [-100, 91, 126, 126, 129, 154, 172, 202, 213, 224, 269, 277, 284, 343, 405, 461, 523, 615, 642, 650, 651], "ζ = 1": [84, 96, 109, 112, 123, 141, 142, 202, 210, 227, 259, 266, 275, 352, 403, 517, 531, 567, 639, 644, 652]}, "(0, 0, ζ)": {"ζ = 0": [-25, 0, 0, 0, 86, 166, 186, 206, 207, 234, 259, 311, 330, 346, 384, 465, 480, 562, 628, 651, 791], "ζ = 1/4*": [24, 31, 46, 86, 111, 168, 171, 203, 216, 233, 258, 307, 320, 346, 388, 457, 474, 563, 633, 651, 783], "ζ = 1/2*": [55, 66, 86, 89, 152, 167, 193, 196, 221, 225, 256, 284, 296, 348, 395, 445, 489, 566, 635, 651, 753], "ζ = 3/4*": [82, 85, 97, 115, 142, 154, 164, 202, 211, 223, 258, 266, 283, 351, 401, 487, 510, 567, 629, 652, 699], "ζ = 1": [84, 96, 109, 112, 123, 141, 142, 202, 210, 227, 259, 266, 275, 352, 403, 517, 531, 567, 639, 644, 652]}}, "density_of_states": {"bin_width_cm-1": 40, "percent_of_modes": [1, 4, 8, 7, 11, 8, 7, 10, 5, 5, 5, 5, 2, 2, 5, 3, 5, 4, 1, 0], "percent_imaginary": 1.5}, "mean_frequency_cm-1": null, "zero_point_energy_meV_per_atom": null, "vibrational_entropy_J_per_K_mol_atoms": null, "isochoric_heat_capacity_J_per_K_mol_atoms": null}, "ground_state": {"method": "r²SCAN+U", "program": "our DFT code", "energy_above_hull_meV_per_atom": 29, "magnetic_order": "ferromagnetic", "kind_of_order_is_decided_in_this_method": false}, "notes_on_the_results": {"notes": ["For the interpolation, each force constant, apart from the dipoles' part, which is summed by Ewald's method, is shared among its pair's periodic images, with weights that fall as the seventh power of their distance, and the shares are then adjusted to meet Born and Huang's conditions of rotational invariance and zero stress. That leaves the modes at the superlattice's own wavevectors as they were calculated.", "There are imaginary modes at 3 of the 5 wavevectors that were calculated. The lowest calculated mode is 141i cm⁻¹ at q = (0, 1/2, 1/2). It has 87% of its kinetic energy on F and 13% on Al, and moves the atoms mostly along a. F moves furthest. So the crystal would distort at 0 K, unless zero-point motion prevents it. Heat can make such a structure stable, which harmonic phonons can't show.", "The sums over the modes don't count as values, since they need every mode to be real. With every imaginary mode, which is 1.5% of all, taken as a real one of the same size, the sums over the zone give a mean frequency of 324 cm⁻¹, a zero-point energy of 60.2 meV per atom, and at 298 K an entropy of 22.1 and a heat capacity of 19.8 J/(K·mol of atoms).", "The forces are those of its calculated ferromagnetic order at 0 K.", "The dispersion's lines are in the reciprocal axes of the conventional cell, and run from Γ up to the wave that doubles the primitive cell. A point with * is interpolated, which is least sure for the lowest branches, and can make a real mode imaginary, or an imaginary one real. At ζ = 0 the longitudinal modes have their shift for that direction. On a superlattice under 10 Å across, a low mode with * can be off by half or more, as one was in our test of HfVGe.", "The remaining notes are on the crystal's structure and ground state.", "The lowest calculated mixture of competing phases rests on the fitted energy of Cr, with which that metal's compounds are usually off by 0.1 eV for each of its atoms, and seldom by over 0.3. Alloys and other metal-rich compounds of Cr are left out in r²SCAN+U, and one of them might lower the mixture.", "The magnetic order is undecided, since the lowest states are too close to rank with confidence.", "The gap depends on the order: in r²SCAN+U and on the same k-points, another state, with opposed spins and no net moment, has a gap that is 0.17 eV wider."]}, "run_times": {"this_property": ["Our DFT code, r²SCAN+U single point (7 atoms, 360 k-points, spin-polarised): 18 s on 4 vCPUs (AMD EPYC).", "Our DFT code, r²SCAN+U single point, 38 runs (spin-polarised): from 8 s (7 atoms, 360 k-points) to 24 s (14 atoms, 180 k-points) on 16 vCPUs (AMD EPYC), summing to 11 min.", "Our DFT code, PBEsol+U single point, 5 runs (7 atoms, spin-polarised): from 5 s (72 k-points, light settings) to 10 s (500 k-points) on 4 vCPUs (AMD EPYC), summing to 35 s.", "Our DFT code, PBEsol+U search for the lowest filling of the orbitals, 2 runs (7 atoms, 32 k-points, spin-polarised, light settings): 2 to 4 s each on 4 vCPUs (AMD EPYC).", "Our DFT code, PBEsol+U relaxation (7 atoms, 144 k-points, spin-polarised, 6 steps): 14 s on 4 vCPUs (AMD EPYC).", "Our DFT code, PBEsol+U single point with band energies, 2 runs (7 atoms, 500 k-points, spin-polarised): 11 s (bands at 23 k-points) and 16 s (bands at 140 k-points) on 4 vCPUs (AMD EPYC).", "Our DFT code, PBEsol+U DFPT permittivity and Born charges with their ground state (7 atoms, 192 k-points, further k-points of its own for the field's response, spin-polarised): 14 s on 16 vCPUs (AMD EPYC).", "phonopy, phonon spectrum and thermal properties from given force constants (7 atoms): 2 s on 4 vCPUs (AMD EPYC).", "phonopy, phonon spectrum and thermal properties from given force constants (7 atoms): 9 s on 1 vCPU (Intel Xeon).", "phonopy, phonon density of states from given force constants (7 atoms): 4 s on 1 vCPU (Intel Xeon).", "phonopy, phonon dispersion from given force constants (7 atoms): 1 s on 1 vCPU (Intel Xeon).", "Together these used 3.2 vCPU-hours."]}}